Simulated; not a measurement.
{"formula": "C4H12O3P2", "space_group": "C2/c", "property": "band gap", "method": {"name": "HSE06, without phonons or spin–orbit coupling, but for the values that name the coupling", "program": "dft", "known_error": "In our tests on crystals of molecules or rare-gas atoms, HSE06's gap was 2 to 4.6 eV narrower than our G₀W₀'s and 3.8 narrower than one measured band gap, though 0.3 above one edge of absorption."}, "caution": "The crystal's structure or ground state is in some doubt; see the notes after the results.", "values": {"band_gap_eV": 7.32, "gap_type": "direct", "valence_top_at": "Γ", "conduction_bottom_at": "Γ", "least_direct_gap_eV": 7.32, "band_gap_with_spin_orbit_eV": 7.32}, "structure": {"cell": {"a": 7.886, "b": 8.48, "c": 11.989, "beta": 109.44}, "sites": [["C", "8f", -0.0001, 0.2059, 0.0315], ["C", "8f", 0.2597, 0.4101, 0.1876], ["H", "8f", 0.0157, 0.2627, 0.9537], ["H", "8f", 0.1047, 0.1168, 0.0641], ["H", "8f", 0.1328, 0.1516, 0.4922], ["H", "8f", 0.1596, 0.1957, 0.781], ["H", "8f", 0.209, 0.0402, 0.8871], ["H", "8f", 0.2865, 0.4959, 0.2589], ["P", "8f", 0.0269, 0.3586, 0.1379], ["O", "4e", 0, 0.2653, 0.25], ["O", "8f", 0.1009, 0.4924, 0.4001]], "relaxed_in": "r²SCAN+rVV10", "starting_structure": "a calculated one from the Materials Project"}, "ground_state": {"method": "r²SCAN+rVV10", "program": "dft", "energy_above_hull_meV_per_atom": 0, "band_gap_eV": 6.2, "magnetic_order": "none"}, "notes_on_the_results": {"notes": ["Spin–orbit coupling doesn't change the gap in r²SCAN on this structure, and so is taken not to change HSE06's.", "The remaining notes are on the crystal's structure and ground state.", "Learned potentials relaxed some other structures of this formula and put them higher, and DFT didn't calculate them, so one may still be lower."]}, "run_times": {"this_property": ["HSE06 single point with band energies (42 atoms, 18 k-points, bands at 5 k-points): 19 s on 16 vCPUs (AMD EPYC).", "r²SCAN single point (42 atoms, 24 k-points): 10 s on 4 vCPUs (AMD EPYC).", "r²SCAN single point (42 atoms, 120 k-points): 11 s on 16 vCPUs (AMD EPYC).", "r²SCAN single point with band energies, 2 runs (42 atoms, 24 k-points): 6 s (bands at 5 k-points) and 16 s (bands at 72 k-points) on 16 vCPUs (AMD EPYC).", "r²SCAN+SOC single point with band energies (42 atoms, 24 k-points, with a search for the band edges over many further k-points): 18 s on 16 vCPUs (AMD EPYC).", "Together these used 19 vCPU-minutes.", "Of these, the runs added for a study of the band edges with spin–orbit coupling (methods run: r²SCAN, r²SCAN+SOC) used 14 vCPU-minutes.", "A calculation may also rest on runs that weren't added for it."]}}